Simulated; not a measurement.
{"formula": "SrMgSnSe4", "space_group": "Fdd2", "property": "the band gap as a Kohn–Sham gap plus an explicit derivative discontinuity", "method": {"name": "the GLLB-SC potential, starting from the crystal as relaxed in r²SCAN+rVV10", "program": "GPAW 26.7.0", "run_in": "GLLB-SC", "in_general": "Kuisma and colleagues' potential (2010) models exact exchange, and jumps when an electron is added. It runs self-consistently on the ground state's structure, in any antiferromagnetic order, without spin–orbit coupling. Against measured gaps (Tran and Blaha's list, 2017), at measured cells, ours err by 0.35 eV without bias for 29 common s–p semiconductors. They average 0.8 eV too high for 19 wide-gap insulators, and 0.9 too low for four copper(I) compounds. GPAW gives the levels and the discontinuity, and our own scripts find the band edges. Any check in JDFTx uses pseudopotentials from an atomic solver of our own, since it can't read GPAW's files."}, "structure": {"cell": {"a": 21.787, "b": 21.918, "c": 13.425}, "sites": [["Sr", "8a", 0, 0, 0], ["Sr", "8a", 0, 0, 0.496], ["Sr", "16b", 0.0018, 0.2473, 0.9976], ["Mg", "16b", 0.0732, 0.3745, 0.283], ["Mg", "16b", 0.1126, 0.3764, 0.7501], ["Sn", "16b", 0.0693, 0.1252, 0.2067], ["Sn", "16b", 0.1151, 0.1246, 0.7473], ["Se", "16b", 0.0319, 0.1232, 0.8767], ["Se", "16b", 0.0328, 0.3758, 0.6137], ["Se", "16b", 0.037, 0.3743, 0.1026], ["Se", "16b", 0.0389, 0.1268, 0.3875], ["Se", "16b", 0.1231, 0.2147, 0.6286], ["Se", "16b", 0.1236, 0.0365, 0.6249], ["Se", "16b", 0.124, 0.0348, 0.1288], ["Se", "16b", 0.1241, 0.2146, 0.1257]], "relaxed_in": "r²SCAN+rVV10", "starting_structure": "a measured one from the Crystallography Open Database"}, "values": {"band_gap_in_GLLB-SC_in_eV": 3.43, "excess_of_the_least_direct_gap_over_the_band_gap_in_GLLB-SC_in_eV": 0}, "notes_on_the_results": {"notes": ["Band gap in GLLB-SC, by GPAW, on the structure that r²SCAN+rVV10 gave: 3.43 eV, direct, at Γ.", "The Kohn–Sham levels lie 2.40 eV apart, and the derivative discontinuity raises the empty ones by 1.03 eV.", "Band gap in r²SCAN+rVV10 itself, by our DFT code in the ground state: 2.40 eV, direct, at Γ."]}, "run_times": {"this_calculation": ["GPAW, GLLB-SC ground state and band-edge search (56 atoms, 2×2×2 k-mesh): 3.2 h on 16 vCPUs (Intel Xeon)."]}}